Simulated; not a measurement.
{"fragment": "Sc(MeCp)3", "formula": "ScC18H21", "abbreviations": {"MeCp": "methylcyclopentadienyl, C6H7"}, "face": "ScSi(010)", "about": "Part of a network of reactions for the thermal atomic layer deposition of ScSi on itself. The slab was cut from the crystal at rev-vdW-DF2's lattice (a = 3.975, b = 9.870, c = 3.658 Å), and is 7.6 Å thick, with its lowest 50% of atoms held and Sc and Si outermost. In rev-vdW-DF2 it had the lowest surface energy of 26 endings of 9 low-index faces that aren't polar, each in its smallest cell, at chemical potentials midway between those of the film's equilibria with its two neighbouring solids. In rev-vdW-DF2's tests of this slab with Cl, CO and an adatom, a finer k-mesh than the energies' moved an energy of adsorption by up to 0.01 eV (0.6%), a wider cell (where the site was the same) by 0.007 eV (0.3%), and more held layers by 0.02 eV (1.1%), where the percentages are of those energies' mean size. Its low work function can bring the program's warning of density in the vacuum, but 7.5 Å more vacuum moved the energies of HN(CH₃)₂, CH₃ and Br by at most 0.001 eV (0.1% of their binding).", "method": "Plane-wave PAW DFT. rev-vdW-DF2 made the structures and vibrations, from starts that learned potentials proposed, and r²SCAN+rVV10, optB88-vdW and RPBE are single points on those structures. optB88-vdW is close kin to rev-vdW-DF2, so their agreement shows little, and RPBE has no dispersion, so it binds large fragments too weakly. A star marks what is adsorbed. Each fragment is alone in its cell on a clean face, where a film that grows is crowded and rough. Energies are electronic, with no zero-point energy unless they say so. The slab is Sc44Si44, with its lowest 44 atoms held, in a cell of 1.60 nm² by 30 Å, with a dipole correction. Its k-mesh is 2×2 shifted for structures and 2×2 shifted for energies, which are extrapolated from a Gaussian smearing of 0.2 eV. Each energy had a search for lower electronic states. rev-vdW-DF2's also tested for a magnet, and the other methods have spin only where it found one. Free molecules and solids were relaxed in rev-vdW-DF2 too, in cells and meshes of their own, and each method has one cutoff for them and the slab. Atoms count as bonded within 1.22 times the sum of their covalent radii plus 0.1 Å, and hollows of different stacking aren't told apart. Wavenumbers are with the slab held still, so by the reduced mass the stretch of a bond to one of its atoms is too low, by up to about half where that atom is much the lighter.", "search": "The learned potential PET-MAD relaxed 112 starts, which were made by bringing the free molecule down onto the face, so a form that lies behind a barrier isn't among them. It then tried 96 changes to the lowest. Another learned potential relaxed 144 more starts. DFT relaxed 4 of the proposed structures. Its metal stayed off the slab. ", "known_errors": ["Against 9 binding energies of H, O and small molecules on Ru, Rh and Ir, derived from measurements, the mean absolute error was 0.33 eV (29% of the mean size) in rev-vdW-DF2, 0.49 (43%) in r²SCAN+rVV10, 0.33 (29%) in optB88-vdW and 0.29 (25%) in RPBE. In rev-vdW-DF2, all of them were too strong. RPBE's error is mostly that of NH₃ and two alkanes, which it binds too weakly or not at all. In rev-vdW-DF2, 7 differences between them of over 0.2 eV (0.61 on average) were 25% off, and 100% had the right sign. So rev-vdW-DF2 missed our pass mark (0.2 eV and 25%, with differences under 50% off and 85% right in sign). Trends between faces are barely tested. No measured case had a halogen, a precursor or a large ligand, or was on Mo or a compound.", "In all 26 whole reactions that were checked against tabulated enthalpies (of metal halides, carbonyls and RuO₄), all four methods put the way from the gaseous precursor to the film too far uphill, by a mean 1.6 to 1.9 eV a molecule (47% to 57% of the mean size). Their spread doesn't show this error, and how it's shared among the steps is unknown.", "A random 75 early fragments were searched again, about three times as hard and from another seed. In rev-vdW-DF2 that found a state over 0.1 eV lower (3% of a mean formation energy) in 6 of them, by at most 0.8 eV. The larger ones among them had had about 50 to 65 starts on PET-MAD, where later ones have 112."], "adsorption_energy_eV": {"reaction": "Sc(MeCp)3(g) → Sc(MeCp)3*", "rev-vdW-DF2": -1.93, "r²SCAN+rVV10": -2.04, "optB88-vdW": -2.09, "RPBE": 0.0, "range": "2.09 eV, 138% of their mean size (0.16 eV without RPBE)", "signs": "too near zero to tell"}, "formation_energy_eV": {"reaction": "Sc(solid) + 18 CH4(g) → Sc(MeCp)3* + 25.5 H2(g)", "rev-vdW-DF2": 14.27, "r²SCAN+rVV10": 16.38, "optB88-vdW": 13.9, "RPBE": 19.22, "range": "5.32 eV, 33% of their mean size (2.48 eV without RPBE)", "signs": "agree"}, "desorption": {"about": "Whole, by detailed balance with an ideal gas, assuming that every collision sticks with no barrier, on 15 sites a nm². It may react sooner. The adsorbate's atoms vibrate harmonically on a rigid slab, with imaginary modes and those under 50 cm⁻¹ raised to that, which understates the entropy of what is loosely bound.", "°C": [200, 300, 400], "rev-vdW-DF2_zero_point_change_on_adsorbing_eV": -0.04, "free_energy_of_adsorption_at_10_Pa_eV": {"rev-vdW-DF2": [-0.37, -0.04, 0.29], "r²SCAN+rVV10": [-0.48, -0.15, 0.18], "optB88-vdW": [-0.54, -0.2, 0.12]}, "log10_rate_constant_per_s": {"rev-vdW-DF2": [-0.2, 3.3, 5.8], "r²SCAN+rVV10": [-1.5, 2.3, 4.9], "optB88-vdW": [-2.0, 1.8, 4.5], "range": [1.8, 1.5, 1.3]}, "unbound_at_this_structure_or_too_weakly_bound_for_a_rate_in": ["RPBE"]}, "in_rev-vdW-DF2": {"bonded": "C to 1 Sc (×6); H to 1 Sc", "bonds_to_the_slab_Å": {"C13–Sc(s)": [2.55], "H14–Sc(s)": [2.13], "C32–Sc(s)": [2.7], "C33–Sc(s)": [2.65], "C35–Sc(s)": [2.54], "C37–Sc(s)": [2.52], "C39–Sc(s)": [2.62]}, "own_bonds_Å": {"Sc1–C6": 2.46, "C2–C6": 1.5, "Sc1–C7": 2.52, "C6–C7": 1.42, "Sc1–C9": 2.52, "C7–C9": 1.42, "Sc1–C11": 2.44, "C9–C11": 1.41, "Sc1–C13": 2.42, "C6–C13": 1.44, "C11–C13": 1.44, "Sc1–C19": 2.48, "C15–C19": 1.5, "Sc1–C20": 2.44, "C19–C20": 1.42, "Sc1–C22": 2.42, "C20–C22": 1.43, "Sc1–C24": 2.43, "C22–C24": 1.42, "Sc1–C26": 2.45, "C19–C26": 1.42, "C24–C26": 1.42, "C28–C32": 1.5, "C32–C33": 1.42, "Sc1–C35": 2.58, "C33–C35": 1.42, "Sc1–C37": 2.63, "C35–C37": 1.44, "C32–C39": 1.42, "C37–C39": 1.42}, "bader_charge_e": -0.84, "bader_charges_e": {"Sc1": 1.52, "C2": -0.02, "C6": -0.14, "C7": -0.13, "C9": -0.12, "C11": -0.18, "C13": -0.31, "C15": 0.04, "C19": -0.12, "C20": -0.16, "C22": -0.18, "C24": -0.15, "C26": -0.17, "C28": -0.02, "C32": -0.09, "C33": -0.13, "C35": -0.27, "C37": -0.26, "C39": -0.14}, "work_function_eV": {"clean": 2.94, "with_it": 2.79}, "d_band_centre_of_the_bonded_atoms_when_clean_eV": 1.38, "moment_of_the_cell_μB": 0.75, "largest_move_of_a_slab_atom_Å": 0.39, "wavenumbers_cm-1": "40 43 46 57 71 76 81 85 106 116 137 143 145 154 166 183 234 236 250 262 288 300 312 321 330 337 346 347 384 400 585 586 595 600 603 612 615 625 626 641 652 715 740 755 783 786 796 812 830 837 838 846 855 886 925 928 932 956 962 963 987 1013 1016 1019 1023 1035 1037 1044 1051 1054 1068 1103 1215 1221 1223 1227 1231 1241 1314 1322 1329 1340 1347 1361 1362 1370 1373 1389 1392 1392 1403 1436 1437 1449 1451 1464 1479 1483 1495 2695 2810 2824 2831 2870 2930 2947 2977 2996 3015 3041 3092 3098 3102 3109 3112 3114 3116 3129 3137 3143", "poses_and_their_eV_above_it_on_the_structures_mesh": [["C to 1 Sc (×6); H to 1 Sc", 0.0], ["C to 1 Sc (×6); H to 1 Sc", 0.02]], "structure_Å": "Sc1 0.00 0.00 4.52; C2 1.08 2.90 2.83; H3 1.63 3.36 3.67; H4 0.74 3.75 2.18; H5 1.81 2.27 2.28; C6 -0.11 2.12 3.28; C7 -0.87 2.37 4.45; H8 -0.62 3.09 5.22; C9 -2.01 1.52 4.45; H10 -2.77 1.48 5.23; C11 -1.98 0.72 3.29; H12 -2.72 -0.02 2.99; C13 -0.82 1.11 2.54; H14 -0.31 0.48 1.78; C15 3.25 -0.40 5.86; H16 3.85 -0.57 6.77; H17 3.51 0.59 5.48; H18 3.56 -1.15 5.11; C19 1.78 -0.52 6.17; C20 0.98 -1.68 6.00; H21 1.31 -2.62 5.56; C22 -0.34 -1.39 6.47; H23 -1.18 -2.08 6.50; C24 -0.34 -0.04 6.93; H25 -1.19 0.49 7.35; C26 0.96 0.49 6.73; H27 1.28 1.50 6.98; C28 2.72 -4.63 2.74; H29 2.87 -4.98 3.78; H30 3.74 -4.49 2.32; H31 2.20 -5.47 2.22; C32 1.92 -3.37 2.66; C33 2.45 -2.06 2.65; H34 3.51 -1.81 2.64; C35 1.38 -1.13 2.66; H36 1.51 -0.05 2.54; C37 0.16 -1.88 2.69; H38 -0.87 -1.51 2.61; C39 0.51 -3.26 2.69; H40 -0.19 -4.09 2.74; Sc(s) -1.35 1.13 0.04; Sc(s) 1.10 -2.19 0.37"}, "run_times": ["a search for a fragment's poses with the learned potential PET-MAD (128 atoms): 2,081 s on 16 vCPUs (AMD EPYC).", "relaxations with a learned potential, and not DFT (128 atoms): 52 s on one shared H100.", "rev-vdW-DF2 relaxation of a slab, 6 runs (88 to 128 atoms): 95 to 1,590 s each on 16 vCPUs (AMD EPYC, Intel Xeon).", "rev-vdW-DF2 single point on a slab, with a search for lower electronic states, 3 runs (88 to 128 atoms): 86 to 307 s each on 16 vCPUs (AMD EPYC, Intel Xeon).", "r²SCAN+rVV10 single point on a slab, with a search for lower electronic states, 2 runs (88 to 128 atoms): 160 to 349 s each on 16 vCPUs (AMD EPYC).", "optB88-vdW single point on a slab, with a search for lower electronic states, 2 runs (88 to 128 atoms): 41 to 215 s each on 16 vCPUs (AMD EPYC).", "RPBE single point on a slab, with a search for lower electronic states, 2 runs (88 to 128 atoms): 87 to 203 s each on 16 vCPUs (AMD EPYC, Intel Xeon).", "rev-vdW-DF2 force constants of an adsorbate by finite differences in the DFT code, 7 runs (128 atoms): 1,322 to 3,243 s each on 16 vCPUs (AMD EPYC, Intel Xeon)."]}